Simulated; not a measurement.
{"formula": "Sr2AgGa2", "space_group": "Amm2", "property": "Bader charges", "method": {"name": "r²SCAN, with Bader's analysis of the density", "program": "our DFT code", "known_error": "In our tests on over 100 crystals, our DFT code's and VASP's mean charges of an element differed by 0.01 e in the median, and by about 0.3 e at most, in perchlorates, where our DFT code's match a calculation with all the electrons."}, "notes": ["Sites are numbered by element in the order of the structure's list, and are given only where an element's atoms differ by 0.05 e or more.", "A Bader charge is not an oxidation state: in a salt it's usually smaller, and in an alloy it also counts how the atoms share the space.", "Our own script averages the atoms' charges, and gives any maximum of the density on a bond between two like atoms of a non-metal or metalloid to those atoms.", "Electrons between the atoms, as in an electride, count as an atom's unless the density has a maximum there."], "values": {"mean_charges_e": {"Sr": 1.31, "Ag": -0.81, "Ga": -0.9}, "charges_of_unlike_sites_e": {"Ga1": -1.07, "Ga2": -0.73}, "mean_basin_volumes_Å3": {"Sr": 20.5, "Ag": 28.5, "Ga": 32.0}}, "structure": {"cell": {"a": 4.011, "b": 4.665, "c": 14.269}, "sites": [["Sr", "2a", 0, 0, 0], ["Sr", "2a", 0, 0, 0.2441], ["Ag", "2b", 0.5, 0, 0.4249], ["Ga", "2b", 0.5, 0, 0.6257], ["Ga", "2b", 0.5, 0, 0.8177]], "relaxed_in": "r²SCAN", "starting_structure": "a calculated one from the Alexandria database"}, "ground_state": {"method": "r²SCAN", "program": "our DFT code", "energy_above_hull_meV_per_atom": 123, "magnetic_order": "none"}, "run_times": {"this_property": ["Our DFT code, r²SCAN single point with Bader charges (5 atoms, 648 k-points): 43 s on 4 vCPUs (Intel Xeon)."]}}